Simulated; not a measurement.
{"formula": "Pb6MoO6(BO3)2", "space_group": "Cmcm", "property": "band gap", "method": {"name": "HSE06, without phonons or spin–orbit coupling, but for the values that name the coupling", "program": "dft", "known_error": "In our tests on 25 oxides of early transition metals to which it gave 2 to 4 eV, HSE06 missed the measured gap, mostly an edge of absorption, by 0.4 eV on average, and was usually too wide."}, "notes": ["The change that spin–orbit coupling makes to the gap is from HSE06 made self-consistent with it.", "Coordinates of k are in the reciprocal axes of the conventional cell."], "values": {"band_gap_eV": 3.0, "gap_type": "direct", "valence_top_at": "zone-boundary point k = (1, 0, 0)", "conduction_bottom_at": "zone-boundary point k = (1, 0, 0)", "least_direct_gap_eV": 3.0, "band_gap_with_spin_orbit_eV": 2.91, "least_direct_gap_with_spin_orbit_eV": 2.91}, "structure": {"cell": {"a": 18.364, "b": 6.279, "c": 11.717}, "sites": [["Pb", "8g", 0.2074, 0.2017, 0.25], ["Pb", "16h", 0.1042, 0.2621, 0.5918], ["Mo", "4c", 0, 0.2295, 0.25], ["B", "8e", 0.2466, 0, 0], ["O", "8e", 0.1709, 0, 0], ["O", "8f", 0, 0.0684, 0.1264], ["O", "8g", 0.0774, 0.4008, 0.25], ["O", "8g", 0.1465, 0.8728, 0.25], ["O", "16h", 0.2164, 0.4428, 0.5971]], "relaxed_in": "r²SCAN+rVV10", "starting_structure": "a calculated one from the Materials Project"}, "ground_state": {"method": "r²SCAN+rVV10", "program": "dft", "energy_above_hull_meV_per_atom": 0, "band_gap_eV": 2.39, "band_gap_with_spin_orbit_eV": 2.31, "magnetic_order": "none"}, "run_times": {"this_property": ["HSE06 single point with band energies (42 atoms, 12 k-points, bands at 3 k-points): 64 s on 32 vCPUs (Intel Xeon).", "HSE06 single point with band energies (42 atoms, 6 k-points, bands at 1 k-point): 13 s on 16 vCPUs (AMD EPYC).", "HSE06+SOC single point with band energies (42 atoms, 6 k-points, bands at 1 k-point): 83 s on 32 vCPUs (AMD EPYC).", "Together these used 82 vCPU-minutes."]}}